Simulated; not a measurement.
{"formula": "SnO", "space_group": "P4/nmm", "property": "quasiparticle band gap", "method": {"name": "G₀W₀ from HSE06, without phonons or spin–orbit coupling", "program": "dft", "known_error": "We have no test from so narrow a gap in HSE06, and in our tests on six crystals whose gaps in r²SCAN are too narrow to start from, G₀W₀ from HSE06 without spin–orbit coupling was 0.1 to 0.5 eV wider than the measured gap."}, "notes": ["Spin–orbit coupling on Sn can narrow the gap by tenths of an eV or more where its p or d states form a band edge, above all a degenerate one.", "The DFT code gives the quasiparticle levels, and our own scripts extrapolate them in plane waves and k-points and interpolate them onto a denser mesh of k-points."], "caution": "Some of these results are doubtful; see the notes after them.", "values": {"band_gap_eV": 0.77, "gap_type": "indirect", "valence_top_at": "Γ", "conduction_bottom_at": "M", "least_direct_gap_eV": 3.11, "least_direct_gap_at": "M", "numerical_error_eV": 0.06, "quasiparticle_weight_at_valence_top": 0.8, "quasiparticle_weight_at_conduction_bottom": 0.82, "gap_between_the_same_states_in_HSE06_eV": 0.27, "gap_between_the_same_states_with_bare_exchange_eV": 4.2, "band_gap_with_spin_orbit_eV": null}, "measured": ["The measured band gap is about 0.68 eV, an indirect gap, at an unstated temperature, by diffuse reflectance, on a powder, taken here to be of the form with space group P4/nmm (Miller et al., Journal of Materials Chemistry C, 2017).", "The measured least direct gap is 2.7 eV, at an unstated temperature, by spectroscopic ellipsometry, on an epitaxial film (Mei et al., Physical Review Materials, 2019).", "A measured gap includes the effects of vibrations and of spin–orbit coupling, which usually narrow it, and an optical one is lower again by the exciton's binding. Where the gap is indirect, a value that isn't said to be direct or indirect may be the lowest direct gap.", "Measured: band gap 0.7 eV (indirect, optical absorption).", "Measured: band gap 0.7 eV (indirect, approximate).", "Measured: smallest direct gap 2.27 eV.", "Measured: smallest direct gap 2.5 eV."], "structure": {"origin_choice": 2, "cell": {"a": 3.794, "c": 4.768}, "sites": [["Sn", "2c", 0.25, 0.25, 0.2403], ["O", "2a", 0.75, 0.25, 0]], "relaxed_in": "r²SCAN+rVV10", "starting_structure": "a measured one from the Crystallography Open Database"}, "ground_state": {"method": "r²SCAN+rVV10", "program": "dft", "energy_above_hull_meV_per_atom": 39, "band_gap_eV": 0.0, "band_gap_with_spin_orbit_eV": 0.0, "magnetic_order": "none"}, "notes_on_the_results": {"notes": ["On 256 k-points, with the screening and the empty bands cut off at 100 eV, G₀W₀'s gap is an unconverged 0.37 eV. Extrapolating the mesh, from 64 and 256 points, changes that by 0.00 eV. Extrapolating the basis, by runs with harder PAW files and cutoffs of up to 400 eV on a coarser mesh, and by a remainder that is fitted to higher cutoffs in small cells, changes it by +0.39 eV. The numerical error is about ±0.06 eV, mostly from the basis.", "A gap as narrow as HSE06's screens too strongly, and one step of GW from it is unreliable.", "Spin–orbit coupling leaves r²SCAN with little or no gap, so its effect isn't estimated.", "The gap with spin–orbit coupling isn't given. The coupling's effect is taken from r²SCAN's band edges, and without a hybrid the crystal has hardly any gap.", "The remaining notes are on the crystal's structure and ground state.", "Only estimates put some other structures of this formula higher, so one may still be lower. They rest partly on a stored DFT result in the DFT code's r²SCAN+rVV10, and partly on structures that a learned potential relaxed, and DFT didn't.", "The ground state's bands, in r²SCAN+rVV10, touch or overlap only slightly, and that functional can close a real gap."]}, "run_times": {"this_property": ["G₀W₀@HSE06 quasiparticle energies with their ground state, 2 runs (4 atoms, 176 bands, 100 eV screening cutoff): 16 s (8 k-points) and 2.0 min (64 k-points) on 4 vCPUs (AMD EPYC).", "G₀W₀@HSE06 quasiparticle energies with their ground state, 4 runs (4 atoms): from 34 s (8 k-points, 358 bands, 165 eV screening cutoff) to 6.1 min (8 k-points, 1,275 bands, 400 eV screening cutoff) on 16 vCPUs, summing to 12 min.", "r²SCAN+rVV10 single point with band energies (4 atoms, 320 k-points, bands at 33 k-points): 3 s on 4 vCPUs (AMD EPYC).", "r²SCAN single point, 2 runs (4 atoms): 2 s (150 k-points) and 2 s (588 k-points) on 4 vCPUs (AMD EPYC).", "r²SCAN single point with band energies, 3 runs (4 atoms, 320 k-points): from 2 s (bands at 6 k-points) to 5 s (bands at 175 k-points) on 4 vCPUs, summing to 11 s.", "r²SCAN+SOC single point with band energies (4 atoms, 200 k-points, with a search for the band edges): 33 s on 4 vCPUs (AMD EPYC).", "Together these used 3.4 vCPU-hours."]}}